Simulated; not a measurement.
{"formula": "Ag3SbSe2S2", "space_group": "C2", "property": "band gap", "method": {"name": "HSE06, without phonons or spin–orbit coupling, but for the values that name the coupling", "program": "dft", "known_error": "In our tests on 80 compounds of Cu or Ag, HSE06 missed the measured gap by 0.35 eV on average, and was usually too narrow."}, "notes": ["The change that spin–orbit coupling makes to the gap is from HSE06 made self-consistent with it."], "caution": "The crystal's structure or ground state is in some doubt; see the notes after the results.", "values": {"band_gap_eV": 1.07, "gap_type": "direct", "valence_top_at": "Γ", "conduction_bottom_at": "Γ", "least_direct_gap_eV": 1.07, "band_gap_with_spin_orbit_eV": 1.06, "least_direct_gap_with_spin_orbit_eV": 1.06}, "structure": {"cell": {"a": 12.658, "b": 5.694, "c": 6.146, "beta": 118.6}, "sites": [["Ag", "2a", 0, 0, 0], ["Ag", "4c", 0.2189, 0.3446, 0.2693], ["Sb", "2b", 0, 0.4442, 0.5], ["Se", "4c", 0.1434, 0.1693, 0.8355], ["S", "4c", 0.1101, 0.6725, 0.3518]], "relaxed_in": "r²SCAN+rVV10", "starting_structure": "a calculated one from the Open Quantum Materials Database"}, "ground_state": {"method": "r²SCAN+rVV10", "program": "dft", "energy_above_hull_meV_per_atom": 42, "band_gap_eV": 0.53, "band_gap_with_spin_orbit_eV": 0.53, "magnetic_order": "none"}, "notes_on_the_results": {"notes": ["The remaining notes are on the crystal's structure and ground state.", "The crystal's relaxation moved far from the starting structure."]}, "run_times": {"this_property": ["HSE06 single point with band energies (8 atoms, 75 k-points, bands at 2 k-points): 3.0 min on 16 vCPUs (Intel Xeon).", "HSE06 single point (8 atoms, 3×3×3 k-mesh): 40 s on 16 vCPUs (AMD EPYC).", "HSE06+SOC single point (8 atoms, 3×3×3 k-mesh): 4.1 min on 16 vCPUs (AMD EPYC).", "Together these used 2.1 vCPU-hours."]}}